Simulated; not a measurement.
{"formula": "Co3Ga", "space_group": "Pmmn", "property": "magnetic ground state among collinear orders", "method": {"name": "r²SCAN", "program": "dft", "known_error": "On metals of V to Ni other than oxides and halides in our tests, it told rightly whether a magnet has a net moment or is an antiferromagnet in 82 of 96, made strong magnets' net moments 14% too large on average, and gave moments to 13 of 22 that have no magnetic order. Its competing phases and elements may have used one too. Put on one zero, their energies agreed within 0.13 meV per atom in nine of ten, but about one magnetic run in fifty ended in another state."}, "notes": ["The moments are spins alone, and a site's is that within a sphere whose radius is about 0.4 of its atom's shortest bond.", "A label such as Co1 counts that element's sites, in the structure's order.", "Moments that are too large can reverse the polarisation's sign, as they do in iron.", "r²SCAN puts the magnetic metals Cr, Fe and Co too low in energy beside many of their compounds, so one that has been made can seem unstable, most of all where that element is among its competing phases.", "In our tests r²SCAN made most magnetic metals' net moments too large, a few by over half. A weak moment can be several times too large, and even a large one may not be real."], "caution": "Some of these results are doubtful; see the notes after them.", "values": {"magnetic_order": "ferromagnetic", "kind_of_order_is_decided_in_this_method": true, "net_moment_μB_per_formula_unit": 4.89, "magnetisation_T": 1.25, "site_moments_μB": {"Co1": 1.72, "Co2": 1.76, "Ga": -0.06}, "spin_polarisation_at_fermi_level_percent": -56, "list_of_orders": [{"order": "parallel spins", "energy_meV_per_magnetic_atom": 0}, {"order": "spins opposed in none of the Co2–Co2 pairs at 2.44 Å, none of the Co1–Co2 pairs at 2.51 Å, 1/3 of the Co2–Co2 pairs at 2.51 Å, none of the Co1–Co2 pairs at 2.53 Å and half at 2.55 Å", "energy_meV_per_magnetic_atom": 79}, {"order": "spins opposed in none of the Co2–Co2 pairs at 2.44 Å, none of the Co1–Co2 pairs at 2.51 Å, none of the Co2–Co2 pairs at 2.51 Å, all of the Co1–Co2 pairs at 2.53 Å and none at 2.55 Å", "energy_meV_per_magnetic_atom": 96}, {"order": "spins opposed in all of the Co2–Co2 pairs at 2.44 Å, half of the Co1–Co2 pairs at 2.51 Å, 1/3 of the Co2–Co2 pairs at 2.51 Å, half of the Co1–Co2 pairs at 2.53 Å and half at 2.55 Å", "energy_meV_per_magnetic_atom": 185}]}, "structure": {"origin_choice": 2, "cell": {"a": 4.163, "b": 4.951, "c": 4.408}, "sites": [["Co", "2a", 0.25, 0.25, 0.1628], ["Co", "4e", 0.25, 0.0037, 0.66], ["Ga", "2b", 0.25, 0.75, 0.1629]], "relaxed_in": "r²SCAN", "starting_structure": "a calculated one from the Open Quantum Materials Database"}, "ground_state": {"method": "r²SCAN", "program": "dft", "energy_above_hull_meV_per_atom": 60}, "notes_on_the_results": {"notes": ["By their coarse meshes of k-points, the list's energies can be several meV off.", "The polarisation is averaged over about 0.1 eV, and is negative since it favours the minority spin.", "Another structure of this formula, one built by analogy with a form of Fe₃Ga, in space group Fm-3m, lies 49 meV per atom below the crystal.", "This is the lowest state found from 19 collinear starts. The list's distances and energies, per Co, are from rougher runs with fewer k-points, on the structure relaxed from parallel spins. With the two compared states relaxed and with the full k-points, the best other state lies 58 meV per Co higher. The list leaves out further states, from +117 up.", "The best other state, which lay at +79 meV per Co in the rougher runs, has relaxed into a structure that differs from the ground state's by a strain of up to 1.7% and shifts of up to 0.08 Å. A start with parallel spins that is relaxed from there reaches no clearly lower form."]}}